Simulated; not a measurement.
{"material": "amorphous Si₉₃La₇ oxynitride with 63% N", "nominal_atomic_percent": {"La": 2.81, "N": 37.74, "O": 22.17, "Si": 37.29}, "how_its_cells_were_made": "The learned potential PET-MAD-S 1.6 cooled 6 melts of about 100 atoms (starting temperature 3500 to 4200 K) at 76 to 91 K/ps, with its pressure corrected to DFT's, to 45% of their starting temperature, and then to 300 K in a few ps. VASP, in r²SCAN+rVV10 without spin, then relaxed each glass's atoms and volume at 0 K. Springs kept the hot anions from pairing. So fast a quench leaves more disorder than a real glass has, and the composition may really crystallise or unmix.", "cell": "Number 2 of 6. One cell's values scatter about the glass's.", "atoms_in_the_cell": {"La": 3, "N": 37, "O": 23, "Si": 37}, "structure": {"method": "A learned potential's quench, last relaxed in r²SCAN+rVV10 by our DFT code.", "cubic_cell_side_angstrom": 10.439, "positions_angstrom": {"La": [[6.98, 4.9, 7.3], [8.52, 5.42, 3.17], [7.91, 2.14, 1.34]], "N": [[3.27, 7.33, 5.91], [2.14, 8.77, 0.72], [9.43, 2.4, 3.4], [0.46, 10.22, 4.24], [5.02, 9.41, 6.84], [0.49, 7.26, 9.12], [4.52, 2.23, 5.7], [6.64, 1.02, 6.55], [4.78, 7.96, 10.04], [1.26, 5.56, 6.93], [1.79, 7.85, 3.43], [4.61, 3.6, 3.44], [2.26, 2.88, 7.63], [10.34, 8.59, 1.97], [5.92, 9.17, 4.0], [9.46, 4.51, 1.02], [3.12, 6.22, 8.49], [1.2, 4.5, 9.69], [2.69, 9.0, 8.37], [7.6, 7.5, 2.61], [0.35, 9.96, 9.61], [0.25, 5.26, 4.18], [6.65, 9.68, 1.31], [8.82, 6.0, 6.15], [8.49, 10.29, 2.71], [2.5, 2.1, 10.36], [3.02, 5.38, 3.92], [10.01, 3.47, 6.12], [5.15, 2.58, 0.81], [1.51, 3.63, 2.06], [2.06, 3.16, 4.84], [0.64, 0.86, 1.73], [4.66, 1.77, 8.42], [7.8, 9.08, 6.04], [4.07, 4.5, 6.45], [6.05, 1.38, 3.39], [4.26, 10.39, 10.43]], "O": [[0.83, 1.2, 6.46], [4.4, 5.24, 1.39], [7.8, 3.54, 9.26], [7.35, 3.14, 5.15], [1.27, 6.13, 1.32], [3.28, 1.47, 2.42], [4.42, 7.2, 3.21], [0.07, 2.18, 9.09], [5.79, 6.68, 7.86], [6.42, 10.13, 8.99], [2.68, 9.89, 5.74], [9.81, 7.88, 4.81], [8.86, 7.99, 7.86], [6.21, 7.18, 5.3], [8.39, 5.98, 9.35], [0.51, 9.13, 6.9], [8.98, 0.41, 7.85], [5.19, 4.93, 9.49], [8.66, 0.8, 10.38], [8.57, 8.26, 0.09], [6.96, 4.64, 0.96], [8.88, 1.02, 5.4], [6.1, 5.65, 3.46]], "Si": [[3.75, 3.62, 4.92], [8.13, 0.2, 6.54], [1.17, 2.76, 6.25], [8.98, 2.59, 5.02], [4.14, 1.6, 10.1], [1.42, 5.87, 8.67], [0.29, 8.63, 3.73], [3.42, 8.86, 6.77], [3.37, 8.98, 9.99], [8.87, 7.72, 6.22], [6.11, 1.92, 5.17], [6.17, 8.79, 5.66], [0.74, 9.82, 0.84], [9.94, 0.78, 3.17], [10.33, 5.21, 5.85], [0.71, 4.65, 0.89], [9.19, 7.41, 9.3], [4.73, 6.53, 9.05], [8.25, 8.78, 1.66], [1.55, 4.34, 3.67], [6.68, 10.23, 2.96], [5.59, 0.37, 7.75], [3.93, 2.82, 7.23], [1.42, 7.64, 1.77], [9.71, 0.78, 9.2], [1.11, 10.24, 5.8], [6.16, 7.42, 3.59], [1.94, 2.02, 1.6], [8.27, 4.67, 10.29], [5.73, 9.46, 10.35], [3.02, 5.85, 6.8], [3.07, 7.09, 4.22], [1.53, 2.88, 9.17], [5.39, 4.31, 0.52], [4.74, 2.19, 2.54], [4.54, 5.29, 3.02], [0.99, 8.83, 8.46]]}}, "density": {"method": "The volume that VASP's r²SCAN+rVV10 gave after the learned potential's quench.", "known_error": "It was 4% from the measured density (root mean square) in 45 oxide glasses and dense films.", "g_per_cm3": 3.42}, "thermal_conductivity": {"method": "Calculated by the harmonic theory of Allen and Feldman, in r²SCAN+rVV10 without spin, by our plane-wave PAW DFT code. That relaxed the cell's atoms again at its volume, to 0.003 eV/Å, and found its force constants by perturbation theory, at 500 eV and Γ. They were interpolated to 4×4×4 wavevectors, with the long-ranged forces of the Born charges. A mode's diffusivity sums its couplings to the others by the heat flux, and we gave that sum's delta function a Gaussian's standard deviation of 1.7 meV, which is four spacings of the lower half of the modes. The modes have Bose–Einstein statistics, and the structure is frozen at every temperature. Anharmonicity, the long free paths of sound waves, any electrons' heat and a film's interfaces are left out.", "known_error": "It usually reads low, and it failed its check on films. For about 55 bulk oxide glasses at room temperature, it gave a median 0.8 of the measured value, and 0.65 to 1.1 for eight in ten. About a quarter of those were measured as diffusivities, which we multiplied by our own heat capacities. For 19 oxide and nitride films the median was 0.8 too, but that range was 0.5 to 1.6, and it predicted the changes between one laboratory's films no better than assuming none. In–Zn and In–Ga–Zn oxides read 0.45 to 0.75, and no oxide of Hf or Zr could be checked. Other temperatures are nearly unchecked, and the cold values can be much lower still, as Si₃N₄'s was at 100 K.", "at_300_k_w_per_m_k": 1.18, "along_x_y_and_z_at_300_k_w_per_m_k": [1.13, 1.19, 1.24], "by_temperature_w_per_m_k": {"100 K": 0.419, "150 K": 0.69, "200 K": 0.902, "250 K": 1.06, "300 K": 1.18, "400 K": 1.35, "500 K": 1.45, "600 K": 1.51}}, "dielectric_response": {"method": "Perturbation theory in r²SCAN+rVV10 by our DFT code, on a shifted 2×2×2 mesh, with the ions' part from the harmonic modes at Γ. One soft mode can dominate that part in a cell.", "known_error": "These weren't themselves checked against measurements. In 356 oxide cells both constants were a median 2% above those of a method in VASP, whose static constant erred by about 25% against measured oxides. That one was 1.6 to 1.8 times too high for five of nine films with much La or Zr, and only 0.4 to 0.6 of the four highest measured constants, those of Nb₂O₅, SrTa₂O₆, LaLuO₃ and a bismuth borate.", "electronic_dielectric_constant": 3.71, "static_dielectric_constant": 8.92, "mean_born_charges_e": {"La": 3.98, "N": -2.41, "O": -2.0, "Si": 3.33}}, "run_times": ["r²SCAN+rVV10 relaxation, perturbation theory with a field and Allen–Feldman sums in our DFT code (100 atoms): 371 s on 16 vCPUs (AMD EPYC)."]}